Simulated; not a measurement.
{"formula": "Y2Ni2Zn15", "space_group": "R-3m", "property": "relaxed structure and formation energy", "method": {"name": "r²SCAN", "program": "dft", "known_error": "On alloys and other crystals with few anions or none in our tests, it missed measured formation enthalpies by 0.05 eV per atom and volumes by 1.5% on average. Its competing phases and elements may have used any of our builds. Put on one zero, their energies agreed within 0.13 meV per atom in nine of ten, but about one magnetic run in fifty ended in another state."}, "notes": ["A learned potential took the relaxation's first steps, and DFT finished it. No distortion of lower symmetry was looked for, except any that an order of spins or orbitals brings, so the crystal may be unstable against one.", "The hull is built from a list of measured and predicted phases of these elements, in the same method. Most of those were relaxed by a learned potential and then loosely by DFT, which in a few left the potential's cell as it was.", "In our tests the cohesive energies of 22 transition metals missed by 0.4 eV per atom on average, and a compound carries its elements' errors in proportion.", "The states at the Fermi level are averaged over about 0.1 eV.", "A label such as Zn1 counts that element's sites, in the structure's order.", "The formation energy is relative to hcp Y (ferromagnetic in r²SCAN, unlike the real metal; the moments lower that metal by about 40 meV per Y atom), ferromagnetic fcc Ni and hcp Zn.", "Our list of phases has no other structure of this formula, so none was compared."], "structure": {"cell": {"a": 8.768, "c": 12.843}, "sites": [["Y", "6c", 0, 0, 0.3333], ["Ni", "6c", 0, 0, 0.1014], ["Zn", "9d", 0.5, 0, 0.5], ["Zn", "18f", 0.2837, 0, 0], ["Zn", "18h", 0.1659, 0.8341, 0.4851]], "relaxed_in": "r²SCAN", "before_relaxation": {"source": "a calculated one from the Alexandria database", "space_group": "R-3m", "cell": {"a": 8.873, "c": 13.099}, "sites": [["Y", "6c", 0, 0, 0.332], ["Ni", "6c", 0, 0, 0.1018], ["Zn", "9d", 0.5, 0, 0.5], ["Zn", "18f", 0.2844, 0, 0], ["Zn", "18h", 0.1661, 0.8339, 0.4841]]}}, "values": {"formation_energy_eV_per_atom": -0.27, "energy_above_hull_meV_per_atom": 58, "cohesive_energy_eV_per_atom": 2.36, "band_gap_eV": 0.0, "states_at_fermi_level_per_eV_per_atom": 0.45, "unenhanced_sommerfeld_coefficient_mJ_per_K2_per_mol_of_atoms": 1.06, "density_g_per_cm3": 7.43, "volume_Å3_per_atom": 15.0, "magnetic_order": "none", "dimensions_of_bonding": 3, "is_polar": false, "nearest_neighbours_Å": {"Zn–Zn": 2.49, "Ni–Ni": 2.61, "Y–Ni": 2.98}, "neighbours": {"Y": "1 Ni at 2.98 Å and 18 Zn at 3.16 to 3.43 Å", "Ni": "1 Ni at 2.61 Å, 12 Zn (3 at 2.67, 3 at 2.74 and 6 at 2.81 Å) and 1 Y at 2.98 Å", "Zn1": "8 Zn (4 at 2.50 and 4 at 2.54 Å), 2 Ni at 2.67 Å and 2 Y at 3.31 Å [icosahedron]", "Zn2": "8 Zn at 2.49 to 2.72 Å, 2 Ni at 2.81 Å and 2 Y at 3.16 Å [distorted icosahedron]", "Zn3": "8 Zn at 2.54 to 2.72 Å, 1 Ni at 2.74 Å and 3 Y (1 at 3.19, 1 at 3.20 and 1 at 3.43 Å)"}, "lowest_mixture_of_other_formulas": [{"formula": "Y2Ni3Zn14", "space_group": "R-3m", "share_of_atoms": 0.667, "formation_energy_eV_per_atom": -0.35, "structure_is_from": "our own calculations"}, {"formula": "Y2Zn17", "space_group": "R-3m", "share_of_atoms": 0.333, "formation_energy_eV_per_atom": -0.283, "structure_is_from": "the Materials Project"}], "energy_above_that_mixture_meV_per_atom": 58}, "notes_on_the_results": {"notes": ["No lower state came from starting with parallel or opposed spins."]}, "run_times": {"relaxation_and_ground_state": ["The learned potential PET-OMat, first guess at the structure, which DFT may not use (19 atoms): 8 s on 4 vCPUs (Intel Xeon).", "r²SCAN single point, 3 runs (19 atoms): from 12 s (112 k-points, light settings) to 19 s (32 k-points, spin-polarised) on 4 vCPUs (AMD EPYC), summing to 43 s.", "r²SCAN single point, 8 runs: from 7 s (19 atoms, 112 k-points, spin-polarised, light settings) to 33 s (38 atoms, 64 k-points, spin-polarised, light settings) on 16 vCPUs (AMD EPYC), summing to 2.1 min.", "r²SCAN relaxation, 2 runs (19 atoms): 19 s (175 k-points, 5 steps) and 19 s (400 k-points, 4 steps) on 16 vCPUs (AMD EPYC).", "r²SCAN single point with band energies (19 atoms, 175 k-points, bands at 98 k-points): 30 s on 16 vCPUs (Intel Xeon).", "Together these used 55 vCPU-minutes."]}}